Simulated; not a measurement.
{"formula": "RaPuBr6", "space_group": "R-3", "property": "magnetic ground state among collinear orders", "method": {"name": "r²SCAN+rVV10", "program": "dft", "known_error": "On compounds of Ce, Yb and the actinides in our tests, it told rightly whether a magnet has a net moment or is an antiferromagnet in 29 of 41, and gave moments to 30 of 43 that have no magnetic order."}, "notes": ["The moments are spins alone, and a site's is that within a sphere whose radius is about 0.4 of its atom's shortest bond.", "The values with spin–orbit coupling rest on a further run, with no atom moved and the spins started along c. All the others leave it out. A small change in an actinide's spin doesn't show that the coupling matters little.", "Nearly all the compounds of Ra from which the hull is built are copies of like elements' compounds, so a missing competing phase is likelier than usual.", "A partly filled 5f shell has several states in r²SCAN, and a calculation can end in one that is up to 0.1 eV per atom above the lowest, with another gap and another ranking of the magnetic orders.", "The moments on plutonium are the spins alone, without the orbital moment, which opposes the spin and is usually as large or larger. The real moments on plutonium, and their order, may be quite different, or they may vanish.", "r²SCAN puts the filled 5f levels of plutonium too high and the empty ones too low, so the real gap may be much wider than r²SCAN's, as it was by 1.5 to 2 eV in our tests of three dioxides."], "caution": "Some of these results are doubtful; see the notes after them.", "structure": {"cell": {"a": 7.153, "c": 20.48}, "sites": [["Ra", "3a", 0, 0, 0], ["Pu", "3b", 0, 0, 0.5], ["Br", "18f", -0.0042, 0.3888, 0.0878]], "relaxed_in": "r²SCAN+rVV10", "starting_structure": "a guess, made by putting other elements into another crystal's structure, with its cell estimated from like compounds, by learned potentials and a fit to DFT's volumes"}, "values": {"magnetic_order": "ferromagnetic", "kind_of_order_is_decided_in_this_method": false, "net_moment_μB_per_formula_unit": 4.0, "magnetisation_T": 0.15, "site_moments_μB": {"Pu": 4.02, "Br": -0.04}, "with_spin_orbit": {"sizes_of_spin_moments_μB": {"Pu": 3.82}, "net_spin_moment_μB_per_formula_unit": 3.86}, "without_it_on_the_same_k_points": {"sizes_of_spin_moments_μB": {"Pu": 4.02}, "net_spin_moment_μB_per_formula_unit": 4.0}, "list_of_orders": [{"order": "parallel spins", "energy_meV_per_magnetic_atom": 0}, {"order": "spins opposed in 2/3 of the Pu–Pu pairs at 7.15 Å and 1/3 at 7.98 Å", "energy_meV_per_magnetic_atom": 0.4}, {"order": "spins opposed in 2/3 of the Pu–Pu pairs at 7.15 Å and 2/3 at 7.98 Å", "energy_meV_per_magnetic_atom": 0.6}, {"order": "spins opposed in none of the Pu–Pu pairs at 7.15 Å and all at 7.98 Å", "energy_meV_per_magnetic_atom": 0.6}]}, "ground_state": {"method": "r²SCAN+rVV10", "program": "dft", "energy_above_hull_meV_per_atom": 52}, "notes_on_the_results": {"notes": ["By their coarse meshes of k-points, the list's energies can be several meV off.", "The magnetic order is undecided, since the lowest states are too close to rank with confidence. One of them has opposed spins and no net moment, and the values are for another. The spins lie 7.2 Å or more apart and hardly couple, so they would be paramagnetic at all but the lowest temperatures.", "This is the lowest state found from four collinear starts. The list's distances and energies, per Pu, are from rougher runs with fewer k-points, on the structure relaxed from parallel spins. With the full k-points, and relaxed only where that promised a gain, the best other state lies 0.5 meV per Pu higher. The gap depends on the order: in r²SCAN+rVV10 and on the same k-points, another state, with opposed spins and no net moment, has a gap that is 0.06 eV wider. In the rougher runs, an opposed order at +0.6 meV per Pu has a gap in r²SCAN+rVV10 that is 0.14 eV wider than parallel spins'."]}}